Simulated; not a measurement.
{"material": "α-In₂Se₃-type In₂S₃ (fourfold side up) on α-In₂Se₃-type In₂S₃ (fourfold side down), parallel", "series": ["One layer on α-In₂Se₃-type In₂S₃ (fourfold side down), parallel, on a common lattice: the upper layer changes", "α-In₂Se₃-type In₂S₃ (fourfold side up) on one layer, parallel, on a common lattice: the lower layer changes", "Bilayers of one compound, of α-In₂Se₃'s type, with a centre of inversion: the compound changes"], "method": "Plane-wave PAW DFT in VASP, with static nuclei and a dipole correction, for a free-standing stack. It's relaxed in r²SCAN+rVV10 at 380 eV and 12×12 k-points, and again in each of rev-vdW-DF2, optB86b-vdW and LDA, on that method's own lattice. The lattice is the lone layer's. HSE06-D3(BJ) gives single points on the r²SCAN+rVV10 structures, at 350 eV and 6×6 k-points. Levels are generalised Kohn–Sham ones, on the mesh and the lines of symmetry, or for HSE06 on its mesh and at the main method's edges and valleys. Spin–orbit coupling is left out unless it's named, and starts with spin were tried in r²SCAN+rVV10. Each layer's type of structure is assumed, and it may never have been made in that form. The whole upper layer is shifted along the cell's long diagonal, and at each shift only its mean place in the plane is held. Each stacking keeps its symmetry, which in the hollows is threefold. Barriers and stresses are read from a Fourier series through those energies and slopes. Real bilayers switch by moving their walls, so the barrier gives no coercive field. The FFT grids are set by hand, so that compared runs share them, and VASP warns wherever one is under its accurate size.", "definitions": "In the eclipsed stacking the facing anions lie over each other, and the hollow ones are a third and two thirds of the cell's long diagonal from it. A stacking's letters are its planes' sites from the bottom, with capitals for the anions and a space between layers. Two layers are parallel if the sites run the same way from the first plane of each to its second. The binding energy is against the layers alone on the same lattice, per area of one interface, and a spacing is between the facing planes of atoms.", "known_errors": ["Against measurements, r²SCAN+rVV10's mean absolute error, as a share of their mean, is 16% for the steps of BN's and four dichalcogenides' parallel stacks of 2 to 6 layers (chiefly Wang et al., arXiv:2108.07659, and Cao et al., arXiv:2407.20303; 14 values, mostly too low; 18% in changes between like cases, with 13 of 16 the right way; mark met); 2.8% for a BN bilayer's steps up to 1.7 GPa (arXiv:2609.30491; 5 values, mostly too high; 13% in changes between like cases, with 10 of 10 the right way; mark met); 6% for the splittings at K between the layers of WSe₂ (2 values; 36% in changes between like cases, with 1 of 1 the right way; mark met); 7% for bilayers' shear modes (10 values, mostly too low; 29% in changes between like cases, with 4 of 4 the right way; mark met); 6% for their breathing modes (7 values, mostly too low; 48% in changes between like cases, with 5 of 5 the right way; mark met); 51% for a shear wall's width in WS₂ (Weston et al., arXiv:1911.12664, who don't define it; 1 value, too high; mark missed); 0.3% for hexagonal layers' lattice constants, against their bulk crystals' (11 values, mostly too high; 2.2% in changes between like cases, with 53 of 53 the right way; mark met); 1.6% for the distances between layers' middles, against their bulk crystals' (13 values, mostly too high; 3.4% in changes between like cases, with 67 of 67 the right way; mark met). The marks are our own, and were set beforehand.", "Barriers and binding energies weren't checked against measurements. In an early sample of these bilayers, the bridge's energy differs from the RPA's by 6% (40 cases, and 30% at worst) in r²SCAN+rVV10, and by 77% (40 cases, mostly above, and 124% at worst) in HSE06-D3(BJ). Neither the RPA nor HSE06-D3(BJ) has its own spacings, on which that energy depends steeply.", "The LDA has no long-range dispersion. Its binding energies in an early sample of bilayers differ from r²SCAN+rVV10's by 34% (144 cases, mostly below, and 50% at worst).", "In an early sample, Quantum ESPRESSO differs from VASP by 7% (47 cases, mostly below, and at worst −9.9 against +1.9 mV) in the step, and 11% (56 cases, mostly below, and 18% at worst) in the bridge's energy. Each such percentage is the sum of the differences' sizes over the sum of the values'. A later case can differ by more than the sample's worst.", "A Janus layer's own step differs between the codes through Quantum ESPRESSO's potentials, which were made for PBE. In one MoSSe layer its step is 11% under VASP's with PseudoDojo's and 5% over with SG15's, while harder potentials move VASP's by under 2%.", "Band edges and gaps weren't checked against measurements. These methods' gaps, HSE06's included, are usually under a free layer's quasiparticle gap.", "Sliding needn't be the easiest way out of a hollow, since a layer of this type can also change into its β form. "], "layers_from_the_bottom": [{"layer": "α-In₂Se₃-type In₂S₃ (fourfold side down)", "structure": "of α-In₂Se₃'s type", "r²SCAN+rVV10": {"own_lattice_constant_A": 3.868, "strain_percent": 0.0, "size_of_its_own_step_V": 1.64}}, {"layer": "α-In₂Se₃-type In₂S₃ (fourfold side up)", "structure": "of α-In₂Se₃'s type", "r²SCAN+rVV10": {"own_lattice_constant_A": 3.868, "strain_percent": 0.0, "size_of_its_own_step_V": 1.64}}], "symmetry": "The pair has a centre of inversion at every shift, so no stacking has a dipole, and it isn't a sliding ferroelectric.", "lattice_constant_A": {"r²SCAN+rVV10": 3.868, "rev-vdW-DF2": 3.891, "optB86b-vdW": 3.882, "LDA": 3.824}, "binding_energy_in_the_lower_hollow_meV_per_A2": {"r²SCAN+rVV10": 16.18, "LDA": 10.39}, "stackings": {"first hollow": {"sites": "AbBcA BcAaB", "spacing_A": {"r²SCAN+rVV10": 2.968, "rev-vdW-DF2": 2.854, "optB86b-vdW": 2.856, "LDA": 2.691}, "upward_force_left_on_the_upper_layer_eV_per_A_per_cell": {"HSE06-D3(BJ)": -0.08}, "shear_mode_of_rigid_layers_per_cm": {"r²SCAN+rVV10": 15.3, "rev-vdW-DF2": 16.4, "optB86b-vdW": 16.4, "LDA": 18.1}, "breathing_mode_of_rigid_layers_per_cm": {"r²SCAN+rVV10": 24.7, "rev-vdW-DF2": 24.4, "optB86b-vdW": 24.6, "LDA": 25.7}, "gap_eV": {"r²SCAN+rVV10": 1.422, "rev-vdW-DF2": 0.862, "rev-vdW-DF2 with spin–orbit coupling": 0.863, "optB86b-vdW": 0.915, "LDA": 0.811, "HSE06": 1.912}, "valence_and_conduction_edges_against_the_vacuum_above_eV": {"r²SCAN+rVV10": [-5.66, -4.238], "rev-vdW-DF2": [-5.615, -4.753], "rev-vdW-DF2 with spin–orbit coupling": [-5.614, -4.752], "optB86b-vdW": [-5.582, -4.667], "LDA": [-5.43, -4.619], "HSE06": [-5.974, -4.062]}, "their_places": {"r²SCAN+rVV10": ["0.39 of the way from Γ to K, with 50% and 50% on the layers from the bottom", "Γ, with 50% and 50% on the layers from the bottom"], "rev-vdW-DF2 with spin–orbit coupling": ["0.41 of the way from Γ to K, with 50% and 50% on the layers from the bottom", "Γ, with 50% and 50% on the layers from the bottom"], "HSE06": ["0.39 of the way from Γ to K, with 50% and 50% on the layers from the bottom", "Γ, with 50% and 50% on the layers from the bottom"]}}, "second hollow": {"sites": "AbBcA CaBbC", "energy_over_the_first_hollow_meV_per_cell": {"r²SCAN+rVV10": -1.66, "optB86b-vdW": 7.97, "LDA": 7.62, "HSE06-D3(BJ)": 4.28}, "spacing_A": {"r²SCAN+rVV10": 3.016, "rev-vdW-DF2": 2.934, "optB86b-vdW": 2.938, "LDA": 2.834}, "upward_force_left_on_the_upper_layer_eV_per_A_per_cell": {"HSE06-D3(BJ)": -0.08}, "shear_mode_of_rigid_layers_per_cm": {"r²SCAN+rVV10": 14.9, "rev-vdW-DF2": 14.5, "optB86b-vdW": 14.6, "LDA": 14.9}, "breathing_mode_of_rigid_layers_per_cm": {"r²SCAN+rVV10": 26.6, "rev-vdW-DF2": 27.3, "optB86b-vdW": 27.2, "LDA": 27.5}, "gap_eV": {"r²SCAN+rVV10": 1.461, "rev-vdW-DF2": 0.916, "rev-vdW-DF2 with spin–orbit coupling": 0.916, "optB86b-vdW": 0.969, "LDA": 0.911, "HSE06": 1.95}, "valence_and_conduction_edges_against_the_vacuum_above_eV": {"r²SCAN+rVV10": [-5.698, -4.238], "rev-vdW-DF2": [-5.668, -4.752], "rev-vdW-DF2 with spin–orbit coupling": [-5.667, -4.751], "optB86b-vdW": [-5.635, -4.666], "LDA": [-5.526, -4.615], "HSE06": [-6.009, -4.059]}, "their_places": {"r²SCAN+rVV10": ["0.36 of the way from Γ to K, with 50% and 50% on the layers from the bottom", "Γ, with 50% and 50% on the layers from the bottom"], "rev-vdW-DF2 with spin–orbit coupling": ["0.37 of the way from Γ to K, with 50% and 50% on the layers from the bottom", "Γ, with 50% and 50% on the layers from the bottom"], "HSE06": ["0.36 of the way from Γ to K, with 50% and 50% on the layers from the bottom", "Γ, with 50% and 50% on the layers from the bottom"]}}, "bridge": {"sites": "midway between the hollows", "energy_over_the_first_hollow_meV_per_cell": {"r²SCAN+rVV10": 20.19, "LDA": 26.42, "HSE06-D3(BJ)": 31.97}, "spacing_A": {"r²SCAN+rVV10": 3.134, "LDA": 2.919}, "upward_force_left_on_the_upper_layer_eV_per_A_per_cell": {"HSE06-D3(BJ)": -0.078}}, "eclipsed": {"sites": "AbBcA AbCcA", "energy_over_the_first_hollow_meV_per_cell": {"r²SCAN+rVV10": 91.97, "optB86b-vdW": 103.37, "LDA": 88.45, "HSE06-D3(BJ)": 139.69}, "spacing_A": {"r²SCAN+rVV10": 3.778, "rev-vdW-DF2": 3.694, "optB86b-vdW": 3.683, "LDA": 3.638}, "upward_force_left_on_the_upper_layer_eV_per_A_per_cell": {"HSE06-D3(BJ)": -0.07}}}, "sliding_between_the_hollows": {"methods_agree_on_the_lower_hollow": "no", "barrier_from_the_lower_hollow_meV_per_cell": {"r²SCAN+rVV10": 21.86, "LDA": 26.65}, "barrier_from_the_lower_hollow_meV_per_A2": {"r²SCAN+rVV10": 1.687, "LDA": 2.104}, "barrier_from_the_higher_hollow_meV_per_cell": {"r²SCAN+rVV10": 20.2, "LDA": 19.03}, "largest_shear_stress_out_of_the_lower_hollow_MPa": {"r²SCAN+rVV10": 382.0, "optB86b-vdW": 411.0, "LDA": 450.0}}, "r²SCAN+rVV10_along_the_long_diagonal": {"shift_from_the_eclipsed_stacking_A": [0.0, 1.116, 2.233, 2.791, 3.349, 3.908, 4.466, 5.582], "energy_meV_per_cell": [91.97, 54.57, 0.0, 10.58, 20.19, 9.7, -1.66, 52.69], "spacing_A": [3.778, 3.323, 2.968, 3.025, 3.134, 3.082, 3.016, 3.302]}, "r²SCAN+rVV10_structure_in_the_second_hollow": {"cell_A": [[3.3495, -1.9338, 0.0], [3.3495, 1.9338, 0.0], [0.0, 0.0, 30.0]], "fractional_positions": {"S": "0.0000 0.0000 0.2378; 0.3333 0.3333 0.3555; 0.0000 0.0000 0.4497; 0.6667 0.6667 0.5503; 0.3333 0.3333 0.6445; 0.6667 0.6667 0.7622", "In": "0.3333 0.3333 0.2760; 0.6667 0.6667 0.4098; 0.0000 0.0000 0.5902; 0.3333 0.3333 0.7240"}}, "run_times": ["r²SCAN+rVV10 relaxation in VASP, 3 runs (5 atoms): 184 to 215 s each on 8 vCPUs (AMD EPYC).", "r²SCAN+rVV10 relaxation in VASP, 9 runs (10 atoms): 463 to 1,854 s each on 16 vCPUs (AMD EPYC, Intel Xeon).", "r²SCAN+rVV10 single point and bands in VASP, 2 runs (10 atoms): 231 to 278 s each on 16 vCPUs (AMD EPYC).", "r²SCAN+rVV10 single points in VASP, 2 runs (10 atoms): 695 to 765 s each on 16 vCPUs (AMD EPYC, Intel Xeon).", "rev-vdW-DF2 relaxation in VASP, 5 runs (5 to 10 atoms): 113 to 744 s each on 8 vCPUs (AMD EPYC, Intel Xeon).", "rev-vdW-DF2 relaxation in VASP, 5 runs (10 atoms): 470 to 1,008 s each on 16 vCPUs (AMD EPYC).", "rev-vdW-DF2 single point and bands in VASP, 2 runs (10 atoms): 119 to 126 s each on 16 vCPUs (AMD EPYC).", "rev-vdW-DF2 single point and bands with spin–orbit coupling in VASP, 2 runs (10 atoms): 269 to 451 s each on 32 vCPUs (AMD EPYC).", "rev-vdW-DF2 single points in VASP, 2 runs (10 atoms): 581 to 983 s each on 8 vCPUs (AMD EPYC).", "optB86b-vdW relaxation in VASP, 5 runs (5 to 10 atoms): 211 to 670 s each on 8 vCPUs (AMD EPYC, Intel Xeon).", "optB86b-vdW relaxation in VASP, 5 runs (10 atoms): 609 to 1,286 s each on 16 vCPUs (AMD EPYC, Intel Xeon).", "optB86b-vdW single point and bands in VASP, 2 runs (10 atoms): 156 to 242 s each on 16 vCPUs (AMD EPYC, Intel Xeon).", "optB86b-vdW single points in VASP, 2 runs (10 atoms): 727 to 991 s each on 8 vCPUs (AMD EPYC).", "LDA relaxation in VASP, 5 runs (5 to 10 atoms): 53 to 359 s each on 8 vCPUs (AMD EPYC, Intel Xeon).", "LDA relaxation in VASP, 5 runs (10 atoms): 404 to 926 s each on 16 vCPUs (AMD EPYC, Intel Xeon).", "LDA single point and bands in VASP, 2 runs (10 atoms): 149 to 163 s each on 16 vCPUs (AMD EPYC).", "LDA single points in VASP, 2 runs (10 atoms): 648 to 673 s each on 8 vCPUs (AMD EPYC).", "HSE06-D3(BJ) single point in VASP, 4 runs (10 atoms): 845 to 1,707 s each on 32 vCPUs (AMD EPYC, Intel Xeon).", "r²SCAN+rVV10 single points with spin in VASP, 2 runs (10 atoms): 620 to 897 s each on 16 vCPUs (AMD EPYC).", "r²SCAN+rVV10 single points of the layers, together and alone, in VASP, 2 runs (10 atoms): 225 to 268 s each on 16 vCPUs (AMD EPYC).", "r²SCAN+rVV10 relaxation in VASP (10 atoms): 1,556 s on 32 vCPUs (AMD EPYC)."]}